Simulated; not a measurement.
{"formula": "Cs2AgTaS4", "space_group": "Fddd", "property": "Bader charges", "method": {"name": "r²SCAN+rVV10, with Bader's analysis of the density", "program": "our DFT code", "known_error": "In our tests on over 100 crystals, our DFT code's and VASP's mean charges of an element differed by 0.01 e in the median, and by about 0.3 e at most, in perchlorates, where our DFT code's match a calculation with all the electrons."}, "notes": ["A Bader charge is not an oxidation state: in a salt it's usually smaller, and in an alloy it also counts how the atoms share the space.", "Our own script averages the atoms' charges, and gives any maximum of the density on a bond between two like atoms of a non-metal or metalloid to those atoms.", "The values leave out spin–orbit coupling.", "The remaining notes are on the crystal's structure and ground state.", "r²SCAN+rVV10 puts Cu's and Ag's filled d levels too high, so such a compound's gap is typically 0.6 to 1.1 eV too narrow, and can close."], "values": {"mean_charges_e": {"Cs": 0.83, "Ag": 0.33, "Ta": 2.01, "S": -1.0}, "mean_basin_volumes_Å3": {"Cs": 38.7, "Ag": 22.1, "Ta": 14.1, "S": 34.9}}, "structure": {"origin_choice": 2, "cell": {"a": 5.954, "b": 14.031, "c": 24.372}, "sites": [["Cs", "16g", 0.125, 0.125, 0.4452], ["Ag", "8a", 0.125, 0.125, 0.125], ["Ta", "8b", 0.125, 0.125, 0.625], ["S", "32h", 0.0907, 0.2789, 0.9297]], "relaxed_in": "r²SCAN+rVV10", "starting_structure": "a measured one from the Crystallography Open Database"}, "ground_state": {"method": "r²SCAN+rVV10", "program": "our DFT code", "energy_above_hull_meV_per_atom": 0, "magnetic_order": "none"}, "run_times": {"this_property": ["Our DFT code, r²SCAN+rVV10 single point with Bader charges (16 atoms, 80 k-points): 17 s on 16 vCPUs (AMD EPYC)."]}}